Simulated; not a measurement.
{"formula": "La3NiGe3", "space_group": "C2/m", "property": "plasma frequency and Fermi velocity", "method": {"name": "r²SCAN", "program": "The DFT code and BoltzTraP2 26.3.1", "known_error": "In our tests on 28 metals, its plasma frequencies missed the measured ones by 13% in the median and were mostly too high, most of all in the magnets Fe and FeSn, at 1.7 and 2.6 times the measured."}, "notes": ["BoltzTraP2 interpolated the bands from 4591 irreducible k-points. The sums over the Fermi surface are at 300 K, without spin–orbit coupling. The plasma frequency is Drude's, unscreened. All electrons are taken to have one mean free path λ, which isn't calculated. Correlations that make electrons heavier are left out.", "These are the figures of the magnetic order that is given, and can change much with that order.", "The remaining notes are on the crystal's structure and ground state.", "r²SCAN can give a metal moments that are too large, or that the real one lacks, and can choose the wrong order."], "caution": "The crystal's structure or ground state is in some doubt; see the notes after the results.", "structure": {"cell": {"a": 11.362, "b": 4.372, "c": 14.528, "beta": 110.47}, "sites": [["La", "4i", 0.031, 0, 0.3897], ["La", "4i", 0.1052, 0, 0.9205], ["La", "4i", 0.2487, 0, 0.2346], ["Ni", "4i", 0.2621, 0, 0.6081], ["Ge", "4i", 0.3287, 0, 0.4587], ["Ge", "4i", 0.3935, 0, 0.9232], ["Ge", "4i", 0.4514, 0, 0.7603]], "relaxed_in": "r²SCAN", "starting_structure": "a calculated one from the Alexandria database"}, "values": {"plasma_frequency_eV": 1.94, "rms_fermi_velocity_1e5_m_per_s": 2.65, "resistivity_times_mean_free_path_1e-16_ohm_m2": 39.2, "lowest_plasma_frequency_eV": 1.81, "highest_plasma_frequency_eV": 2.07, "resistivity_times_mean_free_path_along_best_axis_1e-16_ohm_m2": 37.4, "resistivity_times_mean_free_path_along_worst_axis_1e-16_ohm_m2": 42.2, "spin_polarisation_of_current_percent": 21}, "ground_state": {"method": "r²SCAN", "program": "dft", "energy_above_hull_meV_per_atom": 55, "magnetic_order": "ferromagnetic", "kind_of_order_is_decided_in_this_method": false}, "notes_on_the_results": {"notes": ["The plasma frequency is 2.07 eV along b, 1.93 at 12° from the normal to the bc plane and 1.81 at 12° from c, with a root mean square of 1.94.", "The resistivity times λ is 37.4 × 10⁻¹⁶ Ω m² along b, 38.3 at 2° from [101] and 42.2 at 13° from [10−1], with a harmonic mean of 39.2.", "The mean plasma frequency is 1.51 eV for the majority spin and 1.22 eV for the minority spin, which add in squares. In these sums the two spins have 0.27 and 0.23 states per eV and atom, with root-mean-square velocities of 2.80 and 2.45 × 10⁵ m/s. With one relaxation time, the current's spin polarisation is 21%, in favour of the majority spin.", "The remaining notes are on the crystal's structure and ground state.", "The magnetic order is undecided, since the lowest states are too close to rank with confidence."]}, "run_times": {"this_property": ["r²SCAN single point with band energies, 16 runs (14 atoms, 384 k-points, spin-polarised): from 80 s (bands at 82 k-points) to 2.6 min (bands at 628 k-points) on 16 vCPUs, summing to 34 min.", "BoltzTraP2, band interpolation and Boltzmann transport, 4 runs (14 atoms): from 3 s (17 bands, 82 irreducible k-points) to 9 s (18 bands, 1,256 irreducible k-points) on 4 vCPUs (Intel Xeon), summing to 19 s.", "BoltzTraP2, band interpolation and Boltzmann transport (14 atoms, 18 bands, 4,591 irreducible k-points): 53 s on 32 vCPUs (AMD EPYC).", "Together these used 9.5 vCPU-hours."]}}